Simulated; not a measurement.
{"formula": "Cs3Bi2Br9", "space_group": "P-3m1", "property": "an insulator's quasiparticle gap, as photoemission measures it", "method": {"name": "G₀W₀, starting from the crystal as relaxed in r²SCAN+rVV10", "program": "dft", "settings": {"start": "PBE"}, "as_run": ["G₀W₀ from PBE, by the DFT code, on the structure that r²SCAN+rVV10 relaxed in the DFT code, with the screening's full dependence on frequency and without spin–orbit coupling or phonons."], "by_quantity": ["band gap, least direct gap: G₀W₀ from PBE"], "in_general": "One step of many-body perturbation theory corrects a starting functional's band edges for screened exchange and correlation. Excitons, phonons and spin–orbit coupling, which usually lower absorption edges, are left out. Started from r²SCAN it averaged 0.1 eV above 24 simple solids' measured gaps, and started from HSE06 0.3, scattering by 0.2. From r²SCAN, shallow filled d levels left gaps too narrow, by 1.4 eV in CuCl and 0.5 in ZnO, probably partly because our basis is incomplete. The DFT code calculates the quasiparticle levels. Our own scripts extrapolate them in plane waves and k-points, interpolate the corrections onto the crystal's denser bands, and for heavy atoms may estimate spin–orbit coupling from its effect in r²SCAN.", "caveats": ["One step of GW depends on its start. From PBE it usually leaves gaps too narrow, most with shallow filled d levels, or where it more than doubles PBE's gap."]}, "notes": ["G₀W₀ from PBE, by the DFT code, on the structure that r²SCAN+rVV10 relaxed in the DFT code, with the screening's full dependence on frequency and without spin–orbit coupling or phonons."], "caution": "Some of these results are doubtful; see the notes after them.", "structure": {"cell": {"a": 7.896, "c": 9.798}, "sites": [["Cs", "1a", 0, 0, 0], ["Cs", "2d", "1/3", "2/3", 0.336], ["Bi", "2d", "1/3", "2/3", 0.8068], ["Br", "3e", 0.5, 0, 0], ["Br", "6i", 0.1638, 0.8362, 0.6593]], "relaxed_in": "r²SCAN+rVV10", "starting_structure": "a measured one from the Crystallography Open Database"}, "values": {"band_gap_by_G₀W₀_from_PBE_in_eV": 3.89, "least_direct_gap_by_G₀W₀_from_PBE_in_eV": 3.92, "excess_of_the_least_direct_gap_over_the_band_gap_by_G₀W₀_from_PBE_in_eV": 0.03}, "notes_on_the_results": {"notes": ["Band gap by G₀W₀: 3.89 eV, indirect, from a point near k = (0.11, 0.11, 0) to Γ. At their nearest, the two edges' k-points lie 0.18 Å⁻¹ apart. The least direct gap is 3.92 eV, at Γ. Here k is in the reciprocal axes of the conventional cell.", "In PBE, G₀W₀'s two edge states lie 2.44 eV apart. With bare exact exchange in place of PBE's exchange and correlation they would lie 8.1 eV apart, so screening takes back 4.2 eV. The quasiparticles' weights Z are 0.77 at the top and 0.80 at the bottom.", "Convergence: 18 k-points, with the screening and the empty bands cut off at 100 eV, give an unconverged 3.69 eV. Extrapolating the mesh, from 8 and 18 points, changes that by −0.01 eV. Extrapolating the basis, by runs with harder PAW files and cutoffs of up to 260 eV on a coarser mesh, and by a remainder that is fitted to higher cutoffs in small cells, changes it by +0.21 eV. An edge lies between the mesh's points, where the correction is interpolated. The numerical error is about ±0.06 eV, mostly from the basis.", "Spin–orbit coupling narrows r²SCAN's gap by 0.86 eV."], "on_the_method": {"caveats": ["An edge lies between the mesh's points, where the correction is interpolated. The numerical error is about ±0.06 eV, mostly from the basis."], "uncertainty_of_the_calculation": {"band gap": "0.06 eV"}}}, "run_times": {"this_calculation": ["G₀W₀@PBE quasiparticle energies with their ground state, 3 runs (14 atoms): from 5.2 min (1 k-point, 2,659 bands, 165 eV screening cutoff) to 9.6 min (18 k-points, 1,261 bands, 100 eV screening cutoff) on 16 vCPUs (Intel Xeon), summing to 21 min.", "G₀W₀@PBE quasiparticle energies with their ground state, 2 runs (14 atoms, 1 k-point): 64 s (1,261 bands, 100 eV screening cutoff) and 2.1 min (1,406 bands, 105 eV screening cutoff) on 4 vCPUs (AMD EPYC).", "G₀W₀@PBE quasiparticle energies with their ground state (14 atoms, 1 k-point, 5,150 bands, 260 eV screening cutoff): 7.2 min on 60 vCPUs (Intel Xeon).", "r²SCAN+rVV10 single point with band energies (14 atoms, 18 k-points, bands at 4 k-points): 6 s on 4 vCPUs (AMD EPYC).", "r²SCAN single point, 2 runs (14 atoms): 8 s (18 k-points) and 23 s (100 k-points) on 4 vCPUs (AMD EPYC).", "r²SCAN single point with band energies (14 atoms, 18 k-points, bands at 45 k-points): 11 s on 16 vCPUs (AMD EPYC).", "r²SCAN single point with band energies, 2 runs (14 atoms, 18 k-points): 5 s (bands at 2 k-points) and 18 s (bands at 15 k-points) on 4 vCPUs (AMD EPYC).", "r²SCAN+SOC single point with band energies (14 atoms, 18 k-points, with a search for the band edges over many further k-points): 15 s on 16 vCPUs (Intel Xeon).", "Together these used 13 vCPU-hours."]}}